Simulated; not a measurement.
{"formula": "Sr3Co(CN)3", "space_group": "P6_3/m", "property": "barrier to an ion's migration", "of": {"ion": "Sr", "charge": 2, "mechanism": "vacancy", "path": "the easiest"}, "method": {"name": "HSE06 in a supercell, on paths from nudged elastic bands in the learned potential PET-MAD", "program": "The DFT code, with UPET 0.3.1 and ASE 3.30 for the paths", "known_error": "In our tests on 21 barriers of charged defects in insulators, nearly all of them vacancies, HSE06 missed the measured one by 0.16 eV on average and was too low in 17, where r²SCAN missed by 0.13 eV."}, "notes": ["The barrier is the least energy, above the lowest form of one isolated vacancy, at which the hops that were found join into an endless path. The energy to make the vacancy, its binding to other defects, and zero-point motion are left out.", "The supercell has 60 atoms and repeats every 10.2 Å, with the crystal's lattice held. The vacancy is made by removing Sr²⁺, against a uniform background charge, so no polaron goes with it. The lattice is r²SCAN's, and HSE06's own could give another barrier. The potential has no notion of charge, so its own energies may be those of another charge.", "The potential's own figures and the size corrections come from structures that the learned potential PET-MAD relaxed and DFT didn't. The potential was trained on r²SCAN, and has no notion of charge.", "Each energy has its own size correction, for the strain between the defect and its periodic copies, which the potential finds in a cell of 240 atoms.", "HSE06 samples the supercell's whole zone with one special k-point.", "The limiting hop is that of DFT's path, and needn't be the one that sets the potential's own barrier.", "The search follows a limited number of forms and hops, and can miss a lower path.", "Fixed settings of the search for hops, unless a run says otherwise: BFGS relaxes the defect's forms to 0.015 eV/Å or for 150 steps, whichever comes first. Each hop is first relaxed halfway along, in up to 5 of the roomiest ways past the atoms in between. Only hops that may bear on a barrier, and a few more, get a band, by one of those ways. Another way gets one only if its middle lies below that band's top, so a lower way can be missed. A band starts with 5 to 9 images between its ends, and has springs of 1 eV/Å² and the improved tangent. FIRE moves it to 0.3 eV/Å or for 25 steps, and then, with its top image climbing and looser limits for the others, to 0.04 eV/Å or for 80 steps. A band that passes a resting place is split there. A top image that hasn't settled is then moved on its own, by BFGS. A hop is given up if its ends relax to other places, if over 0.12 eV/Å is left on its top image, or if an atom jumps over 2.2 Å between images. In a larger cell BFGS relaxes each form and saddle to 0.01 eV/Å or for 110 steps, with a saddle kept from moving along its unstable mode, or along its band if none is found. It counts as lost there if its fastest atom's distance to one of its 4 nearest neighbours changes by over 0.3 Å. Any band still running 120 minutes into the search is stopped, and so is any relaxation at 180 minutes.", "Fixed settings of the denser bands in PET-MAD: up to 12 hops that still have no saddle, and may decide the easiest path or the barrier that was asked for, get such bands from two starts, and keep the lower. Those have 7 to 35 images between their ends, whatever number the run has set, and springs of 5 eV/Å². FIRE moves them whole for up to 250 steps, and only then do their top images climb, by BFGS. They are given up 220 minutes into the search, and in this potential the search's other two limits on time are 180 minutes longer than usual.", "Fixed settings of DFT's correction of a hop: it takes up to 10 quasi-Newton steps, which start from the potential's force constants and move no atom over 0.2 Å. They end once the next is predicted to change the energy by under 0.02 eV, or 0.06 after the last that is allowed, and that change is added. A saddle whose first forces reach 0.15 eV/Å (rms) is also tested by a step off it, if any step is left. HSE06 takes its own such steps after the semilocal functional's, from that one's geometry and force constants wherever it has settled the cell.", "The remaining notes are on the crystal's structure and ground state.", "The gap in r²SCAN is typically 20 to 30% too narrow, by our tests."], "structure": {"cell": {"a": 8.68, "c": 5.389}, "sites": [["Sr", "6h", 0.372, 0.0655, 0.25], ["Co", "2c", "1/3", "2/3", 0.25], ["C", "6h", 0.1492, 0.6957, 0.25], ["N", "6h", 0.0236, 0.7248, 0.25]], "relaxed_in": "r²SCAN", "starting_structure": "a calculated one from the Materials Project"}, "values": {"barrier_eV": 1.31, "path_crosses_the_crystal": "in all three directions", "hops_calculated_in_DFT": [{"between": "two Sr sites", "length_Å": 4.24, "direction": "in the ab plane", "saddle_above_the_lowest_form_eV": 0.87}, {"between": "two Sr sites", "length_Å": 4.02, "saddle_above_the_lowest_form_eV": 1.31}, {"between": "two Sr sites", "length_Å": 5.17, "direction": "along ⟨2 −1 0⟩", "saddle_above_the_lowest_form_eV": 1.37}], "neighbours_of_the_moving_ion": {"at_the_limiting_saddle": "3 N at 2.34 to 2.56 Å and 2 C at 2.81 to 3.09 Å", "nearest_other_atom_there": "N at 3.35 Å", "nearest_N_there_had_they_not_moved": "2.00 to 2.72 Å", "nearest_N_when_it_is_on_its_lattice_site": "3 at 2.55 to 2.75 Å"}, "size_correction_in_the_barrier_eV": -0.11, "by_the_learned_potential_alone": {"barrier_eV": 1.0, "energies_along_the_limiting_hop_without_size_correction_eV": [0.02, 0.22, 0.66, 0.95, 0.73, 0.68, 0.83, 1.17, 0.82, 0.24, 0.03], "limiting_hop_bows_by_Å": 2.1}}, "ground_state": {"method": "r²SCAN", "program": "dft", "energy_above_hull_meV_per_atom": 0, "magnetic_order": "none"}, "notes_on_the_results": {"notes": ["As the potential relaxes it, the path of the 1.31 eV hop bows 2.1 Å, so there may be other ways between its ends, which weren't followed.", "In the potential, and before any correction for the cell's size, the limiting hop has a resting place on the way, 0.49 eV below the saddle.", "For comparison, r²SCAN by the DFT code puts the limiting saddle 1.30 eV above the same form of the vacancy, with the same correction for the cell's size, where HSE06 has 1.31.", "The cells have no spin, as the ground state has none, though HSE06 might favour one on Co, above all beside the vacancy.", "On the vacancy as r²SCAN had relaxed it, HSE06 found forces of 0.39 eV/Å (rms), and took 2 steps, which moved atoms by up to 0.05 Å. On the saddle as r²SCAN had relaxed it, HSE06 found forces of 0.42 eV/Å (rms), and took 2 steps, which moved atoms by up to 0.06 Å.", "Of 6 candidate hops, the potential has a finished band for each. With no correction for the cell's size, it has the limiting hop's top at 1.17 eV. The lowest hops that this calculation left to the potential are one of 4.00 Å, with its top at 1.80 eV; one of 5.39 Å along c, at 2.86 eV by a path that bows 2.7 Å; one of 5.73 Å in the ab plane, at 3.52 eV by a path that bows 2.7 Å.", "In the supercell the potential has 1.06 eV for the saddle that limits its own easiest path, and on the same structures, with no atom moved, a second potential, PET-OMat, has 0.97 eV."]}, "run_times": {"this_property": ["HSE06 single point, 15 runs: from 23 s (20 atoms, 36 k-points) to 63 s (59 atoms, 1 k-point, charged cell) on 16 vCPUs (AMD EPYC), summing to 9.8 min.", "r²SCAN single point, 20 runs: from 11 s (20 atoms, 36 k-points) to 22 s (59 atoms, 1 k-point, charged cell) on 4 vCPUs (AMD EPYC), summing to 6.7 min.", "The learned potential PET-MAD, relaxations and nudged elastic bands for a vacancy's hops, then single points of the smaller cell in PET-OMat (59 atoms, at least 6 paths, minima and saddles relaxed again with 239 atoms): 26 min on 16 vCPUs (AMD EPYC).", "The learned potential PET-MAD, finite-difference Hessian to precondition DFT's steps, 4 runs (59 atoms): 73 to 87 s each on 4 vCPUs (AMD EPYC), summing to 5.5 min.", "Together these used 10 vCPU-hours."]}}